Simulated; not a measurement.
{"formula": "Sr3O2I2", "space_group": "C2/m", "property": "relaxed structure and formation energy", "method": {"name": "r²SCAN+rVV10", "program": "dft"}, "notes": ["A learned potential took the relaxation's first steps, and DFT finished it. No distortion of lower symmetry was looked for, except any that an order of spins or orbitals brings, so the crystal may be unstable against one.", "The values with spin–orbit coupling rest on a further run, with no atom moved. All the others leave it out.", "The hull is built from a list of measured and predicted phases of these elements, in the same method. Most of those were relaxed by a learned potential and then loosely by DFT, which in a few left the potential's cell as it was.", "A label such as Sr1 counts that element's sites, in the structure's order.", "The formation energy is relative to fcc Sr (ferromagnetic in r²SCAN+rVV10, unlike the real metal; the moments lower that metal by about 8 meV per Sr atom), O₂ molecules and solid I₂.", "Our list of phases has no other structure of this formula, so none was compared.", "The gap in r²SCAN+rVV10 is typically 20 to 30% too narrow, by our tests."], "structure": {"cell": {"a": 13.587, "b": 4.154, "c": 8.41, "beta": 124.62}, "sites": [["Sr", "2a", 0, 0, 0], ["Sr", "4i", 0.1991, 0, 0.7935], ["O", "4i", 0.1949, 0, 0.0732], ["I", "4i", 0.4224, 0, 0.6408]], "relaxed_in": "r²SCAN+rVV10", "before_relaxation": {"source": "a calculated one from the Alexandria database", "space_group": "C2/m", "cell": {"a": 13.83, "b": 4.208, "c": 8.535, "beta": 123.76}, "sites": [["Sr", "2a", 0, 0, 0], ["Sr", "4i", 0.2034, 0, 0.7991], ["O", "4i", 0.1933, 0, 0.071], ["I", "4i", 0.4251, 0, 0.6452]]}}, "values": {"formation_energy_eV_per_atom": -2.554, "energy_above_hull_meV_per_atom": 48, "cohesive_energy_eV_per_atom": 4.62, "band_gap_eV": 3.24, "gap_is_direct": false, "least_direct_gap_eV": 3.3, "density_g_per_cm3": 4.66, "volume_Å3_per_atom": 27.9, "magnetic_order": "none", "formation_energy_with_spin_orbit_eV_per_atom": -2.546, "band_gap_with_spin_orbit_eV": 3.25, "least_direct_gap_with_spin_orbit_eV": 3.28, "dimensions_of_bonding": 3, "is_polar": false, "nearest_neighbours_Å": {"Sr–O": 2.35, "Sr–I": 3.31}, "neighbours": {"Sr1": "2 O at 2.35 Å (180° apart) and 4 I at 3.31 Å [SrO₂I₄ octahedron, angles 78 to 102°]", "Sr2": "3 O (1 at 2.38 and 2 at 2.41 Å), 2 Sr at 3.58 Å and 5 I (2 at 3.68, 2 at 3.82 and 1 at 3.91 Å) [1 more I at 4.61 Å]", "O": "4 Sr (1 at 2.35, 1 at 2.38 and 2 at 2.41 Å)", "I": "7 Sr at 3.31 to 3.91 Å"}, "lowest_mixture_of_other_formulas": [{"formula": "Sr2OI2", "space_group": "Ibam", "share_of_atoms": 0.714, "formation_energy_eV_per_atom": -2.426, "structure_is_from": "the Materials Project"}, {"formula": "SrO", "space_group": "Fm-3m", "share_of_atoms": 0.286, "formation_energy_eV_per_atom": -3.043, "structure_is_from": "the Materials Project"}], "energy_above_that_mixture_meV_per_atom": 48}, "notes_on_the_results": {"notes": ["Through its 2 O and 4 I, Sr1 shares faces with 2 Sr, edges with 8 Sr, and corners with 8 Sr (Sr–I–Sr 107 to 173°). Through its 3 O and 5 I, Sr2 shares faces with 4 Sr, edges with 9 Sr, and corners with 8 Sr.", "The relaxed crystal is itself among the listed phases, one from Alexandria.", "No moments survive from a start with parallel spins.", "The band gap is indirect, from the zone-boundary point k = (0.5, 0.5, 0) to Γ. The least direct gap lies at Γ. Here k is in the reciprocal axes of the conventional cell."], "on_the_method": {"known_error": "On compounds with a large volume per atom in our tests, it missed measured formation enthalpies by 0.06 eV per atom and volumes by 1.7% on average. Its competing phases and elements may have used any of our builds. Put on one zero, their energies agreed within 0.13 meV per atom in nine of ten, but about one magnetic run in fifty ended in another state."}}, "run_times": {"relaxation_and_ground_state": ["The learned potential PET-MAD, first guess at the structure, which DFT may not use (7 atoms): 9 s on 4 vCPUs (Intel Xeon).", "r²SCAN+rVV10 single point, 3 runs (7 atoms): from 5 s (36 k-points) to 12 s (225 k-points) on 4 vCPUs, summing to 25 s.", "r²SCAN+rVV10 relaxation (7 atoms, 48 k-points, 6 steps): 13 s on 4 vCPUs (AMD EPYC).", "r²SCAN+rVV10 single point with band energies (7 atoms, 48 k-points, bands at 106 k-points): 3 s on 16 vCPUs (AMD EPYC).", "r²SCAN+rVV10 single point with band energies (7 atoms, 48 k-points, bands at 35 k-points): 8 s on 4 vCPUs (AMD EPYC).", "r²SCAN+rVV10+SOC single point with band energies (7 atoms, 36 k-points, bands at 10 k-points): 4 s on 16 vCPUs (Intel Xeon).", "Together these used 5.5 vCPU-minutes."]}}